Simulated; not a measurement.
{"formula": "BiZnO3", "space_group": "R3", "property": "surface energy and band edges", "of": {"face": "(0 0 0 1)", "terminations": ["Zn, with 3 O at 0.75 Å beneath it as cut", "Zn, with 3 O at 0.83 Å beneath it as cut"]}, "method": {"name": "r²SCAN on a slab", "program": "dft"}, "notes": ["The cut breaks 22.3 Zn–O (2.22 to 2.26 Å) bonds per nm², for the two new faces together.", "The slab's two sides differ, so its energy and stress are their means, and any pair of numbers is in the order of the terminations.", "The slab is bare and stoichiometric. A learned potential (PET-OMat) chose its cut.", "The values leave out spin–orbit coupling.", "The remaining notes are on the crystal's structure and ground state.", "The gap of an oxide of Zn, Cd, In or tetravalent Sn in r²SCAN is often half the real one."], "caution": "Some of these results are doubtful; see the notes after them.", "values": {"mean_surface_energy_J_per_m2": null, "ionisation_energy_eV": null, "electron_affinity_eV": null}, "structure": {"cell": {"a": 5.568, "c": 14.167}, "sites": [["Bi", "3a", 0, 0, 0], ["Bi", "3a", 0, 0, 0.2759], ["Zn", "3a", 0, 0, 0.4895], ["Zn", "3a", 0, 0, 0.771], ["O", "9b", 0.0138, 0.3126, 0.8756], ["O", "9b", 0.0292, 0.6181, 0.0458]], "relaxed_in": "r²SCAN", "starting_structure": "a calculated one from the Alexandria database", "slab": {"atoms": 50, "thickness_A": 23.6, "surface_cell": {"a": 5.57, "b": 5.57, "gamma": 120.0}}}, "ground_state": {"method": "r²SCAN", "program": "dft", "energy_above_hull_meV_per_atom": 116, "magnetic_order": "none"}, "notes_on_the_results": {"notes": ["As cut, the slab has an electric field inside, from a polar cut or from charge that passes between its sides, and it wasn't relaxed. Another termination of this face needn't have one. Such a field tilts a slab's levels, and makes its energy depend on its thickness. So its figures are unreliable, and none is given as a value.", "The remaining notes are on the crystal's structure and ground state.", "Another structure of this formula, one from the Materials Project in space group P2_1/c, lies 21 meV per atom below the crystal."], "on_the_method": {"known_error": "None applies, since it gives no value."}}, "run_times": {"this_property": ["The learned potential PET-OMat, first guess at the structure, which DFT may not use (10 atoms): 9 s on 4 vCPUs (Intel Xeon).", "The learned potential PET-OMat, screening and relaxations of candidate slabs, 5 runs (at most 128 atoms): from 1.8 min (1 face) to 7.0 min (15 faces) on 16 vCPUs, summing to 18 min.", "r²SCAN single point, 14 runs: from 14 s (30 atoms, 16 k-points, cell with vacuum) to 3.6 min (80 atoms, 60 k-points, cell with vacuum) on 16 vCPUs, summing to 22 min.", "r²SCAN single point (10 atoms, 240 k-points): 25 s on 4 vCPUs (AMD EPYC).", "r²SCAN single point, 6 runs: from 16 s (10 atoms, 288 k-points) to 7.2 min (10 atoms, 1,500 k-points) on 4 vCPUs, summing to 10 min.", "r²SCAN relaxation in a fixed cell (30 atoms, 16 k-points, cell with vacuum, 7 steps): 5 s on one H100 GPU.", "r²SCAN relaxation in a fixed cell, 2 runs (50 atoms, cell with vacuum): 47 s (16 k-points, 8 steps) and 2.2 min (49 k-points, 4 steps) on 16 vCPUs (AMD EPYC).", "HSE06 single point with band energies (10 atoms, 5×5×5 k-mesh, bands at 2 k-points): 28 s on 16 vCPUs (AMD EPYC).", "r²SCAN single point with band energies, 2 runs (10 atoms, bands at 1 k-point): 8 s (5×5×5 k-mesh) and 11 s (196 k-points) on 4 vCPUs (AMD EPYC).", "HSE06 single point (30 atoms, 16 k-points, cell with vacuum): 1.7 min on 16 vCPUs (AMD EPYC).", "Together these used 13 vCPU-hours and 5 s of an H100.", "These runs were for 5 cuts of its faces together."]}}